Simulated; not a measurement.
{"formula": "Sr2Ca3", "space_group": "Ibam", "property": "relaxed structure and formation energy", "method": {"name": "r²SCAN", "program": "dft", "known_error": "On alloys and other crystals with few anions or none in our tests, it missed measured formation enthalpies by 0.05 eV per atom and volumes by 1.5% on average. Its competing phases and elements may have used any of our builds. Put on one zero, their energies agreed within 0.13 meV per atom in nine of ten, but about one magnetic run in fifty ended in another state."}, "notes": ["A learned potential took the relaxation's first steps, and DFT finished it. No distortion of lower symmetry was looked for, except any that an order of spins or orbitals brings, so the crystal may be unstable against one.", "The hull is built from a list of measured and predicted phases of these elements, in the same method. Most of those were relaxed by a learned potential and then loosely by DFT, which in a few left the potential's cell as it was.", "The states at the Fermi level are averaged over about 0.1 eV.", "A label such as Ca1 counts that element's sites, in the structure's order.", "The formation energy is relative to fcc Sr (ferromagnetic in r²SCAN, unlike the real metal; the moments lower that metal by about 8 meV per Sr atom) and fcc Ca."], "caution": "Some of these results are doubtful; see the notes after them.", "structure": {"cell": {"a": 7.44, "b": 18.462, "c": 7.122}, "sites": [["Sr", "8j", 0.147, 0.1903, 0], ["Ca", "4a", 0, 0, 0.25], ["Ca", "8j", 0.1145, 0.4093, 0]], "relaxed_in": "r²SCAN", "before_relaxation": {"source": "a calculated one from the Alexandria database", "space_group": "Ibam", "cell": {"a": 7.407, "b": 18.377, "c": 7.043}, "sites": [["Sr", "8j", 0.1478, 0.1894, 0], ["Ca", "4a", 0, 0, 0.25], ["Ca", "8j", 0.1146, 0.4086, 0]]}}, "values": {"formation_energy_eV_per_atom": 0.064, "energy_above_hull_meV_per_atom": 70, "cohesive_energy_eV_per_atom": 1.9, "band_gap_eV": 0.0, "states_at_fermi_level_per_eV_per_atom": 0.72, "unenhanced_sommerfeld_coefficient_mJ_per_K2_per_mol_of_atoms": 1.7, "density_g_per_cm3": 2.01, "volume_Å3_per_atom": 48.91, "magnetic_order": "ferromagnetic", "kind_of_order_is_decided_in_this_method": false, "net_moment_μB_per_formula_unit": 0.58, "dimensions_of_bonding": 3, "is_polar": false, "nearest_neighbours_Å": {"Ca–Ca": 3.56, "Sr–Ca": 3.93}, "neighbours": {"Sr": "7 Ca at 3.93 to 4.38 Å and 6 Sr (2 at 4.18, 2 at 4.32 and 2 at 4.46 Å)", "Ca1": "6 Ca (2 at 3.56 and 4 at 3.77 Å) and 4 Sr at 4.09 Å", "Ca2": "5 Ca (1 at 3.76, 2 at 3.77 and 2 at 3.95 Å) and 5 Sr at 3.93 to 4.38 Å"}, "lowest_mixture_of_other_formulas": [{"formula": "Sr2Ca", "space_group": "P-3m1", "share_of_atoms": 0.6, "formation_energy_eV_per_atom": -0.01, "structure_is_from": "our own calculations"}, {"formula": "Ca", "share_of_atoms": 0.4}], "energy_above_that_mixture_meV_per_atom": 70}, "notes_on_the_results": {"notes": ["A rougher run with slight opposed spins ended close enough in energy to parallel spins that those may not be the lowest, so the kind of order isn't decided.", "Another structure of this formula, one from Alexandria in space group Fdd2, lies 28 meV per atom below the crystal. That structure has a formation energy of 0.036 eV per atom and 48.6 Å³ per atom, and is listed with 10 atoms in its primitive cell. On its own mesh of k-points, that structure's gap is zero in r²SCAN.", "DFT often gives a metal weak moments that the real one lacks, so this one's may not be real."]}, "run_times": {"relaxation_and_ground_state": ["The learned potential PET-MAD, first guess at the structure, which DFT may not use (10 atoms): 14 s on 4 vCPUs (AMD EPYC).", "r²SCAN single point, 6 runs (10 atoms): from 16 s (75 k-points, light settings) to 79 s (75 k-points, spin-polarised, light settings) on 4 vCPUs (Intel Xeon), summing to 5.6 min.", "r²SCAN single point, 4 runs (spin-polarised, light settings): from 39 s (20 atoms, 36 k-points) to 1.9 min (10 atoms, 75 k-points) on 16 vCPUs (Intel Xeon), summing to 4.7 min.", "r²SCAN relaxation, 5 runs (10 atoms): from 14 s (72 k-points, 6 steps) to 89 s (200 k-points, spin-polarised, 4 steps) on 16 vCPUs (Intel Xeon), summing to 4.0 min.", "r²SCAN single point with band energies (10 atoms, 200 k-points, bands at 108 k-points, spin-polarised): 68 s on 16 vCPUs (Intel Xeon).", "Together these used 3.0 vCPU-hours."]}}